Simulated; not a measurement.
{"material": "amorphous Hf₅₁Zr₂₃Nb₁₈Si₈ oxide", "family": "amorphous high-κ oxides", "design": {"base": "Hf", "second": "Nb", "second_percent": 18, "third": "Si", "third_percent": 8, "fourth": "Zr", "fourth_percent": 23, "nitrogen": 0}, "nominal_atomic_percent": {"Hf": 16.5, "Nb": 5.83, "O": 67.64, "Si": 2.59, "Zr": 7.44}, "method": "One cell of this glass, which learned potentials quenched from the melt and DFT then relaxed. One cell's values scatter about the glass's. Springs kept the hot anions from pairing. So fast a quench leaves more disorder than a real glass has, and the composition may really crystallise or unmix. VASP then calculated the cells in r²SCAN+rVV10 at one k-point, without spin. A cell counts as relaxed if no force is over 0.15 eV/Å. A learned potential proposes how the ions follow a strain or a field, and directions in which it slides are pinned. That can leave one cell's modulus a fifth too high. The moduli are Voigt's averages, an upper bound. Neighbours are counted within 1.32 times the cation's usual distance to its three nearest anions, and their means are over the cations. The mean bond length averages each kind of bond's median. The formation energy is from the elements' crystals and molecules, whose runs had their own cutoff and k-meshes, with no correction. The electrons' responses are plain r²SCAN's. The spectrum is of independent electrons on a finer mesh, with the empty bands raised by HSE06's shift. Tauc's line is fitted where α is 30,000 to 200,000 per cm, and no gap is given where it ends well below the cells' lowest transitions. The index is at 633 nm, from ε∞ in a finite field, with that spectrum's dispersion.", "check_against_measurements": {"summary": "Against measurements on dense films and bulk glasses of oxides and oxynitrides, this method's mean error, and its root-mean-square error in a change, were: density 1% low and 5% (45 cases); Young's modulus 18% low and 21% (29 cases); index 1% high and 3% (34 cases); dielectric constant κ 3% low and 37% (76 cases); Tauc gap 13% low and 23% (31 cases, and 1 with no value). Over amorphous materials of all sorts, they were 1% high and 2% for 50 bond lengths, and 1% high and 13% for 53 coordination numbers. No formation energy or thermal conductivity was compared.", "properties": {"density": {"bar": "met", "least_change_taken_as_resolved": "12%"}, "Young's modulus": {"bar": "missed, with an error in a change of 21% (23% among films), against a bar of 11% and 64% for predicting no change", "least_change_taken_as_resolved": "26%"}, "refractive index": {"bar": "missed, with an error in a change of 4.1% among films, against a bar of 3.5% and 19% for predicting no change", "least_change_taken_as_resolved": "7%"}, "dielectric constant κ": {"bar": "missed, with an error in a change of 37% (45% among films), against a bar of 15% and 90% for predicting no change", "least_change_taken_as_resolved": "57%"}, "Tauc gap": {"bar": "missed, with an error in a change of 23%, against a bar of 9% and 39% for predicting no change", "least_change_taken_as_resolved": "26%"}, "mean bond length": {"bar": "missed, with an error in a change of 2.7% among films, against a bar of 2% and 22% for predicting no change", "least_change_taken_as_resolved": "4%"}, "mean coordination number": {"bar": "missed, with an error in a change of 13% (15% among films), against a bar of 10% and 69% for predicting no change", "least_change_taken_as_resolved": "17%"}}}, "atoms_in_the_cell": {"Hf": 16, "Nb": 6, "O": 67, "Si": 3, "Zr": 7}, "density_g_per_cm3": 6.934, "youngs_modulus_gpa": 128.384, "mean_coordination": 6.156, "mean_bond_length_angstrom": 2.067, "formation_energy_ev_per_atom": -3.454, "static_dielectric_constant": 18.762, "refractive_index": 2.095, "tauc_gap_ev": 4.657, "bulk_modulus_gpa": 108.797, "shear_modulus_gpa": 49.252, "electronic_dielectric_constant": 4.237, "hse06_gap_between_levels_at_gamma_ev": 4.76, "failures": [], "structure_from_the_learned_potential": {"cubic_cell_side_angstrom": 10.824, "positions_angstrom": {"Hf": [[10.217, 9.639, 8.477], [5.954, 2.731, 3.571], [7.314, 5.215, 8.111], [5.734, 4.998, 10.81], [6.113, 10.67, 8.997], [4.314, 3.723, 8.072], [10.2, 1.981, 6.996], [2.443, 3.295, 5.31], [2.298, 1.238, 2.806], [4.139, 0.739, 6.405], [7.108, 10.596, 5.09], [7.117, 2.144, 6.933], [9.298, 1.145, 3.425], [0.059, 10.525, 0.603], [4.073, 8.713, 0.313], [9.183, 8.184, 3.089]], "Nb": [[0.775, 4.727, 8.746], [4.824, 1.768, 0.522], [2.962, 8.681, 7.623], [7.606, 8.216, 10.599], [3.077, 4.453, 2.24], [3.449, 6.398, 5.074]], "O": [[2.571, 4.493, 8.882], [7.035, 5.576, 1.501], [7.493, 8.429, 1.671], [0.203, 2.982, 8.552], [6.163, 3.896, 7.106], [3.052, 8.367, 9.408], [3.1, 2.376, 7.058], [9.264, 8.069, 7.762], [5.183, 7.045, 0.634], [5.417, 6.952, 4.828], [1.478, 3.12, 3.146], [3.222, 2.564, 1.385], [0.767, 5.737, 7.17], [1.489, 5.428, 1.859], [8.666, 10.007, 3.817], [10.106, 6.386, 2.347], [4.446, 0.732, 2.562], [4.073, 3.545, 3.756], [3.855, 4.944, 0.708], [0.344, 5.662, 10.364], [4.036, 6.047, 3.108], [8.223, 9.699, 9.6], [8.68, 3.613, 6.437], [5.329, 1.664, 8.017], [9.301, 5.234, 8.665], [6.732, 1.161, 10.525], [3.626, 4.784, 6.229], [0.556, 2.958, 5.782], [5.05, 10.151, 4.768], [5.319, 5.378, 8.865], [0.4, 0.438, 3.833], [2.658, 10.02, 3.515], [7.626, 6.307, 6.447], [8.502, 1.935, 8.368], [1.867, 5.229, 4.469], [10.18, 0.588, 9.744], [0.403, 8.997, 10.096], [10.425, 8.198, 4.808], [10.593, 8.954, 1.891], [2.982, 1.424, 4.772], [9.32, 7.386, 0.075], [4.407, 0.023, 10.654], [4.705, 3.074, 10.04], [0.966, 8.485, 7.24], [7.238, 1.193, 3.343], [2.546, 10.228, 6.353], [5.914, 3.01, 1.569], [7.644, 7.03, 3.862], [9.497, 3.269, 3.727], [3.827, 7.276, 6.876], [7.275, 6.486, 9.805], [9.56, 3.512, 0.535], [6.984, 0.022, 7.15], [10.721, 0.041, 6.9], [1.735, 0.4, 1.106], [7.206, 8.743, 5.732], [2.331, 7.825, 4.861], [5.854, 8.887, 9.91], [5.774, 1.664, 5.389], [9.681, 5.455, 4.913], [8.606, 1.263, 5.562], [7.148, 4.12, 4.34], [9.406, 0.907, 1.424], [4.852, 8.916, 2.376], [2.391, 8.043, 1.108], [7.413, 3.958, 9.96], [4.443, 10.03, 7.823]], "Si": [[8.672, 4.145, 4.895], [4.288, 10.091, 3.339], [6.932, 7.246, 5.339]], "Zr": [[0.635, 7.286, 0.831], [8.663, 1.986, 10.431], [8.972, 5.297, 10.71], [10.212, 6.994, 6.489], [0.188, 4.803, 3.357], [1.139, 9.688, 5.04], [5.931, 6.953, 2.536]]}}, "structure_relaxed_by_dft": {"cubic_cell_side_angstrom": 10.764, "positions_angstrom": {"Hf": [[10.187, 9.548, 8.412], [5.875, 2.678, 3.544], [7.322, 5.162, 8.101], [5.721, 4.959, 0.006], [6.117, 10.632, 8.926], [4.274, 3.717, 8.03], [10.115, 1.936, 7.001], [2.382, 3.282, 5.295], [2.27, 1.247, 2.783], [4.082, 0.724, 6.385], [7.064, 10.514, 5.051], [7.049, 2.15, 6.85], [9.236, 1.14, 3.392], [0.055, 10.485, 0.579], [4.075, 8.671, 0.284], [9.143, 8.135, 3.053]], "Nb": [[0.723, 4.691, 8.718], [4.814, 1.76, 0.516], [2.959, 8.591, 7.556], [7.556, 8.183, 10.532], [3.057, 4.448, 2.212], [3.428, 6.351, 5.049]], "O": [[2.529, 4.455, 8.84], [7.085, 5.561, 1.487], [7.48, 8.397, 1.675], [0.129, 2.94, 8.581], [6.119, 3.897, 7.064], [3.048, 8.281, 9.346], [3.06, 2.364, 7.03], [9.166, 8.02, 7.731], [5.221, 7.014, 0.624], [5.408, 6.869, 4.811], [1.438, 3.115, 3.113], [3.207, 2.566, 1.376], [0.752, 5.662, 7.111], [1.486, 5.45, 1.857], [8.641, 9.944, 3.806], [9.957, 6.308, 2.206], [4.454, 0.759, 2.576], [4.007, 3.519, 3.746], [3.82, 4.961, 0.68], [0.365, 5.664, 10.32], [4.028, 6.022, 3.09], [8.169, 9.684, 9.539], [8.638, 3.599, 6.431], [5.295, 1.656, 7.977], [9.289, 5.222, 8.656], [6.699, 1.175, 10.495], [3.588, 4.755, 6.202], [0.501, 2.918, 5.773], [5.005, 10.063, 4.764], [5.318, 5.342, 8.838], [0.389, 0.452, 3.766], [2.638, 9.972, 3.475], [7.654, 6.235, 6.409], [8.388, 1.906, 8.32], [1.835, 5.214, 4.434], [10.146, 0.58, 9.629], [0.455, 8.95, 10.042], [10.374, 8.116, 4.776], [10.573, 8.915, 1.89], [2.922, 1.41, 4.753], [9.296, 7.432, 0.008], [4.369, 0.028, 10.606], [4.685, 3.062, 9.981], [0.94, 8.404, 7.244], [7.177, 1.158, 3.305], [2.502, 10.163, 6.346], [5.873, 3.065, 1.559], [7.629, 6.971, 3.848], [9.422, 3.234, 3.694], [3.872, 7.187, 6.857], [7.251, 6.446, 9.761], [9.58, 3.53, 0.595], [6.934, 0.018, 7.076], [10.63, 10.758, 6.79], [1.732, 0.425, 1.067], [7.181, 8.67, 5.714], [2.347, 7.823, 4.898], [5.825, 8.852, 9.818], [5.7, 1.634, 5.346], [9.629, 5.414, 4.854], [8.543, 1.278, 5.512], [7.079, 4.056, 4.344], [9.338, 0.921, 1.382], [4.862, 8.879, 2.357], [2.429, 8.027, 1.141], [7.425, 3.93, 9.952], [4.418, 9.964, 7.787]], "Si": [[8.615, 4.11, 4.875], [4.264, 10.036, 3.324], [6.915, 7.172, 5.327]], "Zr": [[0.673, 7.289, 0.786], [8.645, 2.026, 10.37], [8.927, 5.325, 0.024], [10.115, 6.911, 6.467], [0.148, 4.772, 3.275], [1.099, 9.643, 5.01], [5.922, 6.928, 2.536]]}}, "run_times": ["melt and quench on the learned potential PET-MAD-S 1.6 (with VASP's single points, to correct its pressure), 6 runs (99 to 102 atoms): 6,951 to 10,820 s each on 4 vCPUs (AMD EPYC).", "r²SCAN+rVV10 relaxation in VASP, 6 runs (99 to 102 atoms): 427 to 1,256 s each on 16 vCPUs (AMD EPYC, Intel Xeon).", "r²SCAN response to a field in VASP, 4 runs (99 to 102 atoms): 1,614 to 2,801 s each on 16 vCPUs (AMD EPYC, Intel Xeon).", "r²SCAN+rVV10 force constants in VASP, 4 runs (99 to 102 atoms): 493 to 923 s each on 16 vCPUs (AMD EPYC, Intel Xeon).", "r²SCAN+rVV10 elastic constants in VASP, 6 runs (99 to 102 atoms): 948 to 1,293 s each on 16 vCPUs (AMD EPYC, Intel Xeon).", "HSE06 levels in VASP, 4 runs (99 to 102 atoms): 252 to 316 s each on 16 vCPUs (AMD EPYC).", "r²SCAN optical spectrum in VASP, 4 runs (99 to 102 atoms): 805 to 1,136 s each on 16 vCPUs (AMD EPYC, Intel Xeon)."]}